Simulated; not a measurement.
{"formula": "Ce3YN4", "space_group": "Cmmm", "property": "relaxed structure and formation energy", "method": {"name": "r²SCAN", "program": "dft", "known_error": "On compounds other than oxides and halides in our tests, it missed measured formation enthalpies by 0.06 eV per atom and volumes by 1.6% on average. Its competing phases and elements may have used any of our builds. Put on one zero, their energies agreed within 0.13 meV per atom in nine of ten, but about one magnetic run in fifty ended in another state."}, "notes": ["A learned potential took the relaxation's first steps, and DFT finished it. No distortion of lower symmetry was looked for, except any that an order of spins or orbitals brings, so the crystal may be unstable against one.", "The hull is built from a list of measured and predicted phases of these elements, in the same method. Most of those were relaxed by a learned potential and then loosely by DFT, which in a few left the potential's cell as it was.", "In our tests the cohesive energies of 22 transition metals missed by 0.4 eV per atom on average, and a compound carries its elements' errors in proportion.", "The states at the Fermi level are averaged over about 0.1 eV.", "A label such as Ce1 counts that element's sites, in the structure's order.", "The formation energy is relative to fcc Ce, hcp Y (ferromagnetic in r²SCAN, unlike the real metal; the moments lower that metal by about 40 meV per Y atom) and N₂ molecules.", "Our list of phases has no other structure of this formula, so none was compared.", "r²SCAN leaves the 4f electron of trivalent Ce at the Fermi level, which can make an insulator a metal. A partly filled 4f shell has several states in r²SCAN, and a calculation can end in one that is up to 0.1 eV per atom above the lowest.", "r²SCAN can give a metal moments that are too large, or that the real one lacks, and can choose the wrong order.", "The moment on Ce is the spin alone, without the orbital moment, which opposes the spin and is usually larger."], "caution": "Some of these results are doubtful; see the notes after them.", "values": {"formation_energy_eV_per_atom": -1.748, "energy_above_hull_meV_per_atom": 16, "cohesive_energy_eV_per_atom": 6.15, "band_gap_eV": 0.0, "states_at_fermi_level_per_eV_per_atom": 0.86, "unenhanced_sommerfeld_coefficient_mJ_per_K2_per_mol_of_atoms": 2.02, "density_g_per_cm3": 7.36, "volume_Å3_per_atom": 15.95, "magnetic_order": "ferromagnetic", "kind_of_order_is_decided_in_this_method": false, "net_moment_μB_per_formula_unit": 2.02, "dimensions_of_bonding": 3, "is_polar": false, "nearest_neighbours_Å": {"Y–N": 2.48, "Ce–N": 2.52}, "neighbours": {"Ce1": "6 N (4 at 2.54 and 2 at 2.55 Å), 10 Ce at 3.56 Å and 2 Y at 3.56 Å [CeN₆ octahedron]", "Ce2": "6 N at 2.52 Å, 8 Ce at 3.56 Å and 4 Y at 3.56 Å [CeN₆ octahedron]", "Y": "6 N (2 at 2.48 and 4 at 2.50 Å), 2 Y at 3.56 Å and 10 Ce at 3.56 Å [YN₆ octahedron]", "N1": "2 Y at 2.50 Å and 4 Ce (2 at 2.52 and 2 at 2.54 Å)", "N2": "1 Y at 2.48 Å and 5 Ce (4 at 2.52 and 1 at 2.55 Å)"}, "lowest_mixture_of_other_formulas": [{"formula": "CeN", "space_group": "Fm-3m", "share_of_atoms": 0.75, "formation_energy_eV_per_atom": -1.7, "structure_is_from": "the Materials Project"}, {"formula": "YN", "space_group": "Fm-3m", "share_of_atoms": 0.25, "formation_energy_eV_per_atom": -1.959, "structure_is_from": "the Materials Project"}], "energy_above_that_mixture_meV_per_atom": 16}, "structure": {"cell": {"a": 7.127, "b": 10.064, "c": 3.557}, "sites": [["Ce", "2a", 0, 0, 0], ["Ce", "4f", 0.25, 0.25, 0.5], ["Y", "2b", 0.5, 0, 0], ["N", "4h", 0.2537, 0, 0.5], ["N", "4i", 0, 0.2531, 0]], "relaxed_in": "r²SCAN", "before_relaxation": {"source": "a calculated one from the Alexandria database", "space_group": "Cmmm", "cell": {"a": 7.1, "b": 10.027, "c": 3.548}, "sites": [["Ce", "2a", 0, 0, 0], ["Ce", "4f", 0.25, 0.25, 0.5], ["Y", "2b", 0.5, 0, 0], ["N", "4h", 0.2511, 0, 0.5], ["N", "4i", 0, 0.2517, 0]]}}, "notes_on_the_results": {"notes": ["Through its 6 N, Ce1 shares edges with 10 Ce and 2 Y, and corners with 6 Y. Through its 6 N, Ce2 shares edges with 8 Ce and 4 Y, and corners with 6 Ce (Ce–N–Ce 179°). Through its 6 N, Y shares edges with 10 Ce and 2 Y, and corners with 6 Ce.", "The relaxed crystal is itself among the listed phases, one from Alexandria.", "The magnetic order is undecided, since the lowest states are too close to rank with confidence."]}, "run_times": {"relaxation_and_ground_state": ["The learned potential PET-MAD, first guess at the structure, which DFT may not use (8 atoms): 13 s on 4 vCPUs (AMD EPYC).", "r²SCAN single point, 5 runs (8 atoms): from 18 s (336 k-points, light settings) to 34 s (384 k-points, spin-polarised, light settings) on 4 vCPUs (Intel Xeon), summing to 2.2 min.", "r²SCAN single point, 10 runs (spin-polarised): from 10 s (16 atoms, 168 k-points, light settings) to 46 s (16 atoms, 352 k-points) on 16 vCPUs, summing to 4.2 min.", "r²SCAN relaxation, 2 runs (8 atoms, spin-polarised): 23 s (324 k-points, 5 steps) and 27 s (704 k-points, 4 steps) on 16 vCPUs.", "r²SCAN single point with band energies (8 atoms, 704 k-points, bands at 272 k-points, spin-polarised): 15 s on 16 vCPUs (AMD EPYC).", "Together these used 94 vCPU-minutes."]}}